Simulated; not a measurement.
{"formula": "Na2PdO2", "space_group": "Immm", "property": "point defect", "of": {"defect": "interstitial Pd"}, "method": {"name": "r²SCAN supercell at one k-point, searched from several starting structures in PBEsol, corrected for its size, and set against HSE06's band edges", "program": "VASP 6.6.1, with our DFT code for the band edges and the permittivity, and pydefect 0.10.1 for the correction"}, "notes": ["Charges from +4 to 0 were calculated, in a supercell of 60 atoms whose images lie 9.5 Å apart. There, at one mean-value k-point, away from Γ, VASP relaxed ten defect structures with PBEsol, and then, with r²SCAN, the best at each charge that the defect held. A relaxation stops, often at its first step in the second functional, once it is predicted to gain under 4 meV more in the first or 8 meV in the second, and that gain is counted. One that runs out of steps may have up to 50 meV left. The size correction (after Kumagai and Oba) uses a static permittivity of 5.4 to 10.6 by axis.", "O₂ is taken as no richer than at 1000 K and 1 bar, and all else is at 0 K.", "The remaining notes are on the crystal's structure and ground state.", "In our tests on compounds of Rh, Ir, Pd, Pt or Au with oxygen or a halogen, the gap in r²SCAN was typically 30 to 50% narrower than HSE06's, which may itself be too wide."], "caution": "Some of these results are doubtful; see the notes after them.", "structure": {"cell": {"a": 3.071, "b": 4.549, "c": 9.63}, "sites": [["Na", "4i", 0, 0, 0.3201], ["Pd", "2a", 0, 0, 0], ["O", "4j", 0.5, 0, 0.14]], "relaxed_in": "r²SCAN", "starting_structure": "a calculated one, made by putting other elements into a structure from the Materials Project or the Crystallography Open Database and relaxing it with the learned potential PET-OMat"}, "values": {"host_band_gap_eV": 3.11, "stable_charges": [1, 0], "further_charges_may_be_stable": true, "transition_levels": [{"charges": "+1/0", "above_valence_band_eV": 0.4, "below_conduction_band_eV": 2.71}], "formation_energy_with_fermi_level_at_valence_band_top_eV": {"+2": 3.15, "+1": 2.85, "0": 3.24}, "formation_energy_with_fermi_level_in_mid_gap_eV": 3.24, "growth_for_these_energies": {"favours_the_defect": "most", "chemical_potentials_from_elements_at_0_K_eV": {"Pd": 0.0}, "in_equilibrium_with": ["elemental Pd"]}, "opposite_growth": {"chemical_potentials_from_elements_at_0_K_eV": {"Pd": -0.78}, "in_equilibrium_with": ["solid Na₂O from the Materials Project", "solid Na₂PdO₃ (structure by analogy)"], "adds_to_formation_energy_eV": 0.78}, "unpaired_electrons": {"+1": 1, "0": 0}, "capture_of_a_carrier": {"charge_before": 1, "captures": "electron", "zero_phonon_line_eV": 2.71, "relaxation_energy_eV": 1.23, "mean_phonon_energy_meV": null, "huang_rhys_factor": null, "classical_barrier_to_nonradiative_capture_eV": null, "emission_peak_if_radiative_eV": 1.48, "emission_width_at_300_K_eV": 0.6}}, "ground_state": {"method": "r²SCAN", "program": "our DFT code", "energy_above_hull_meV_per_atom": 0, "magnetic_order": "none"}, "notes_on_the_results": {"notes": ["Aligned by the mean electrostatic potential, HSE06's valence-band top lies 0.90 eV below r²SCAN's, and its conduction-band bottom 0.65 eV above r²SCAN's, whose gap is 1.56 eV with the supercell's settings. Unless it is said below, a deep level stays put while those edges move, so its depth changes by that edge's shift.", "At a charge of +1, with one unpaired electron and 50% of the atoms' spin on one Pd, it has 2 O at 2.00 Å, and 2 Na atoms have moved 0.9 to 1.2 Å away from it. At a charge of 0, it has 4 Na at 2.50 Å and 2 Pd at 2.51 Å.", "At a charge of +2 it or the atoms near it can rearrange, but the best such structure that was found misses being stable by 0.30 eV where it comes nearest: it has 3 O at 1.97 to 2.25 Å, and 2 Na atoms have moved 0.8 to 0.9 Å away from it.", "At a charge of +1 the defect can capture an electron from the conduction-band bottom, which frees 2.71 eV. The atoms then rearrange, by 28.8 amu^½ Å in mass-weighted distance, and give 1.23 eV to phonons, so the emission peaks at 1.48 eV. Of that relaxation, 0.20 eV is the correction for the cell's size, mostly for the ions' polarisation beyond it. The motion and its forces are only those within the cell. An atom moves by 1.5 Å or more, so that distance is too long if a like site lies nearer. By the forces that set off that motion, the phonons' mean energy is 15 meV, and so the Huang–Rhys factor is 82. That makes the band 0.32 eV wide at half its height in the cold, and 0.60 eV at 300 K. The two states' parabolas cross 0.44 eV up, which is the classical barrier to capture without light. Any error in HSE06's gap passes into these energies. One pair of parabolas doesn't describe so long a move, so the phonons' energy, the Huang–Rhys factor and the barrier can't be trusted. This isn't the light of a transition within Pd's own d or f shells, which wasn't calculated. The electron is taken from its band's edge, though by this method it first traps itself in this crystal, by 0.49 eV, which would lower the zero-phonon line by as much. In our tests in GaN, this method's emission peaks were 0.15 to 0.9 eV too low.", "Where Pd has a partly filled d or f shell, its levels are less sure, since r²SCAN misplaces such a shell. No run was made at a negative charge, since the search stops where PBEsol shows no level of the defect's own for more electrons, so such a state isn't ruled out.", "The level (+1/0) lies inside r²SCAN's own valence band, and would leave the gap if it moved with that edge to HSE06's. Each charge's spin was chosen at a k-point that splits degenerate levels, and in PBEsol unless another came close there, so a higher one may be the true one. Only its likeliest places were calculated, so a lower one may have been missed. Only the nearest neighbours are listed, so longer bonds may be left out. In such a compound of Pd, HSE06's gap may be too wide as well as too narrow, and the levels' depths err with it. The edges' error also passes into the formation energies of charged states, and of those with a shallow or localised carrier."], "on_the_method": {"known_error": "This sort of defect wasn't checked systematically, but donors' levels deeper than 0.1 eV were 0.4 eV from measured ones on average, and anion vacancies' 0.6 eV; formation energies were 0.5 eV off for Schottky and Frenkel pairs, nearly all in halides, and a like calculation of neutral oxygen vacancies was 0.8 eV off."}}, "run_times": {"this_property": ["Our DFT code, r²SCAN single point (5 atoms, 135 k-points): 7 s on 4 vCPUs (Intel Xeon).", "Our DFT code, HSE06 single point with band energies (5 atoms, 135 k-points, bands at 7 k-points): 34 s on 16 vCPUs (Intel Xeon).", "Our DFT code, r²SCAN single point with band energies (5 atoms, 384 k-points, bands at 4 k-points): 8 s on 4 vCPUs (Intel Xeon).", "Our DFT code, r²SCAN DFPT Γ-point phonons, permittivity and Born charges with their ground state (5 atoms, 240 k-points, further k-points of its own for the field's response): 12 s on 16 vCPUs (Intel Xeon).", "pydefect, finite-size charge corrections, 11 runs: 2 to 3 s each on 4 vCPUs (AMD EPYC), summing to 24 s.", "Its runs, timed or not, include those on the perfect crystal, and any on an element, but not those behind its hull of competing phases."]}}